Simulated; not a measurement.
{"formula": "Rb2Ca2USe6", "space_group": "C2/m", "property": "electric field gradients and quadrupole couplings", "method": {"name": "r²SCAN+rVV10", "program": "dft", "known_error": "In our tests on 74 crystals, 83 quadrupole couplings of various elements lay typically 10% from the measured ones, and within 25% four times in five, though small ones can be far off."}, "notes": ["The gradients are for atoms at rest. Vzz is the tensor's principal value of largest size. A coupling is the size of eQVzz/h, for the isotope's tabulated quadrupole moment Q (Stone, IAEA, INDC(NDS)-0833, 2021). A site's number counts its element's sites in the structure's order. The gradients are calculated with harder PAW data than usual, which can change the gradients at elements other than U by about a tenth.", "Spin–orbit coupling is left out, which can move the gradients at and beside U. In our tests it moved some heavy elements' by next to nothing, and Bi's in Bi₂Se₃ by over half.", "The remaining notes are on the crystal's structure and ground state.", "With spin–orbit coupling a gap in r²SCAN+rVV10 is usually too narrow, so it needn't be nearer the real one than the gap without."], "caution": "The crystal's structure or ground state is in some doubt; see the notes after the results.", "structure": {"cell": {"a": 7.244, "b": 12.42, "c": 8.374, "beta": 107.64}, "sites": [["Rb", "4g", 0, 0.1748, 0], ["Ca", "4h", 0, 0.3336, 0.5], ["U", "2c", 0, 0, 0.5], ["Se", "4i", 0.2383, 0, 0.3067], ["Se", "8j", 0.2226, 0.1533, 0.6948]], "relaxed_in": "r²SCAN+rVV10", "starting_structure": "a calculated one from the Alexandria database"}, "values": {"sites": {"Rb": {"Vzz_1e21_V_per_m2": -4.37, "asymmetry": 0.29, "isotope": "87Rb", "quadrupole_coupling_size_MHz": 14.1, "highest_NQR_line_MHz": 7.15}, "Ca": {"Vzz_1e21_V_per_m2": 0.66, "asymmetry": 0.17, "isotope": "43Ca", "quadrupole_coupling_size_MHz": 0.651, "highest_NQR_line_MHz": 0.139}, "U": {"Vzz_1e21_V_per_m2": 2.63, "asymmetry": 0.29, "Vzz_axis": "along c"}, "Se1": {"Vzz_1e21_V_per_m2": 3.02, "asymmetry": 0.21}, "Se2": {"Vzz_1e21_V_per_m2": 2.48, "asymmetry": 0.21}}}, "ground_state": {"method": "r²SCAN+rVV10", "program": "dft", "energy_above_hull_meV_per_atom": 68, "magnetic_order": "none"}, "notes_on_the_results": {"notes": ["The remaining notes are on the crystal's structure and ground state.", "At its size, the gap in r²SCAN+rVV10 is typically 20 to 40% too narrow, by our tests, and can be under half the real one."]}, "run_times": {"this_property": ["r²SCAN+rVV10 single point with electric field gradients (11 atoms, 108 k-points, 800 eV cutoff): 83 s on 16 vCPUs (Intel Xeon)."]}}